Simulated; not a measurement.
{"material": "amorphous SiO₂/largely crystalline HfO₂ with an oxide layer of 75% B and 25% Ga", "family": "dipole layers between amorphous silica and largely crystalline hafnia", "design": {"dopant": "B", "codopant": "Ga", "share": 25}, "added_cations_1e14_per_cm2": {"B": 5.44, "Ga": 1.81}, "method": "Learned potentials made this structure. NEP89 quenched the two films, and PET-MAD relaxed them, and then, with every mass set to 25 u, melted the middle of the stack at 5000 K, held it at 3200 K for 4.5 ps, cooled it to 1400 K in 9 ps and then to 100 K, and relaxed it. r²SCAN at 500 eV (PAW, Γ point, dipole correction) then relaxed it for up to 12 steps, towards 0.12 eV/Å. Atoms tagged 0 stayed where the potentials put them, and those tagged 2 moved as one body. The undoped stacks' and crystalline oxides' values were calculated beforehand in the DFT code, with the same PAW files. A threshold shift is the vacuum step of a blank, which is the same stack with a layer of HfO₂, less this stack's.", "check_against_measurements": "This method missed its check: for six elements, differences between mean shifts were 0.32 V off, where 0.25 was allowed and predicting no change gives 0.44. That supports a large change's direction, and not its size. The other quantities are unchecked. No measured shift was compared for B. No measured shift was compared for Ga.", "limits": "There is no silicon channel, gate metal or fixed charge, and the layer was put at the interface by hand. The potentials have no explicit long-range electrostatics. PET-MAD's energies favour large dipoles more than r²SCAN's do, so it probably exaggerates differences between layers. The slab's free faces can set its gap. The melt's height is fixed by an assumed volume for each oxide, which the added thickness mostly repeats.", "note": "This is one small glass. Its step scatters from glass to glass by 0.6 to 1.2 V, depending on the layer, so only the mean of many is a prediction. A state's shares are as the DFT code divides it among the atoms, and another division would give other shares.", "zero_of_the_shifts": "The blank only adds HfO₂ to HfO₂, which should shift nothing, yet its vacuum step lies 0.26 ± 0.05 V from that of the stack with no layer, for an unknown cause. So the zero of these shifts is unsure by about that much, and those from the blank were mostly more negative than the measured ones.", "threshold_shift_of_all_cells_V": {"mean": 0.026, "standard_error": 0.08, "cells": 128, "mean_from_the_stack_with_no_layer": 0.29}, "r2SCAN": {"vacuum_step_hafnia_less_silica_eV": -1.741, "slab_gap_eV": 3.727, "highest_filled_state_shares": {"Si": 0.0, "O": 0.95, "Hf": 0.05, "B": 0.0, "Ga": 0.0}, "lowest_empty_state_shares": {"Si": 0.0, "O": 0.48, "Hf": 0.51, "B": 0.0, "Ga": 0.0}, "threshold_shift_V": 0.58, "largest_force_left_eV_per_angstrom": 0.061, "dopants": {"B": {"effective_coordination_number": 2.95, "oxygen_bond_angstrom": 1.372, "share_of_its_oxygens_on_Si": 0.24, "share_of_its_oxygens_on_Hf": 0.59}, "Ga": {"effective_coordination_number": 4.1, "oxygen_bond_angstrom": 1.864, "share_of_its_oxygens_on_Si": 0.0, "share_of_its_oxygens_on_Hf": 0.78}}, "Si_O_Si_bridges": 43, "oxygens_on_one_Si": 11, "O_O_bonds": 0}, "structure_from_the_learned_potentials": {"cell_angstrom": [10.5, 10.5, 29.0], "elements": "Si Si O O Si O Si O Si Si O O O O O O Si O O Si O O Si O O O O O Si O O O O Si O O Si Si O O Si O Si Si O O Si Si O O O O O O Si O O O O O O O Si O O Si O Si Si O O Si O O O O O O Hf O Hf O O O Hf O O O O O O O Hf O O Hf O O O Hf O Hf Hf Hf Hf O Hf O Hf Hf O Hf O O O O O Hf O O Hf Hf O O Hf Hf O O O O O O O O O Hf Hf O O O Hf O Hf Hf O O O O O O O O B B B O B O Ga B B O Ga O", "tags": "01010000111000011101111001001111111001100001110001010110001110011110111022211112211121111122122211112122122121122121211221212111121112221121111211111111111111111111", "positions_angstrom": [[4.026, 0.804, 6.189], [7.651, 4.186, 11.337], [7.85, 9.579, 5.343], [8.315, 7.073, 9.74], [6.425, 9.243, 6.101], [7.815, 1.216, 8.557], [9.622, 6.257, 6.018], [5.628, 2.714, 8.836], [4.958, 7.592, 11.1], [2.87, 2.748, 11.558], [10.298, 6.949, 14.705], [0.784, 2.546, 5.498], [5.471, 4.987, 5.549], [0.204, 5.222, 5.318], [9.85, 6.064, 7.637], [5.728, 7.389, 9.679], [6.697, 1.812, 9.68], [2.06, 10.054, 9.674], [6.724, 6.075, 7.61], [6.926, 6.383, 9.207], [10.286, 4.372, 9.656], [3.718, 3.68, 10.458], [0.224, 4.174, 11.207], [9.876, 7.841, 5.671], [8.093, 5.905, 5.509], [4.63, 9.147, 11.518], [2.8, 4.302, 5.437], [1.184, 4.244, 7.511], [8.957, 8.344, 10.463], [5.867, 0.702, 10.541], [1.6, 6.231, 9.241], [2.69, 2.176, 8.876], [7.386, 2.838, 16.232], [4.03, 3.221, 8.91], [7.058, 5.008, 10.054], [3.598, 0.368, 7.722], [8.024, 10.09, 8.466], [2.077, 6.493, 10.788], [5.942, 6.902, 12.208], [4.524, 2.376, 6.033], [1.084, 0.961, 5.801], [5.212, 10.276, 5.717], [9.383, 9.387, 5.913], [10.179, 9.447, 12.896], [9.22, 4.254, 11.871], [3.075, 3.438, 12.98], [1.238, 4.073, 5.899], [2.177, 0.593, 8.511], [4.113, 4.438, 7.69], [5.548, 0.535, 13.299], [6.049, 7.687, 5.702], [3.684, 6.556, 10.999], [2.629, 0.649, 5.32], [8.081, 9.618, 10.003], [2.567, 9.536, 18.079], [6.734, 9.429, 7.703], [9.28, 9.691, 7.518], [1.032, 0.646, 7.389], [7.463, 2.658, 10.837], [1.21, 2.864, 11.331], [1.762, 7.988, 11.328], [10.432, 10.447, 5.22], [4.257, 4.004, 6.132], [8.35, 2.104, 14.305], [9.18, 8.396, 12.093], [1.07, 9.231, 10.605], [0.469, 10.232, 11.712], [0.467, 5.274, 8.531], [4.905, 0.285, 11.8], [10.394, 8.552, 9.743], [3.529, 1.221, 11.624], [6.55, 6.152, 6.016], [5.429, 9.679, 22.968], [7.895, 8.26, 21.626], [2.88, 9.802, 23.082], [8.036, 0.173, 15.648], [4.987, 2.751, 15.211], [0.058, 1.044, 21.038], [10.382, 8.207, 18.802], [10.402, 9.83, 23.125], [9.731, 1.256, 22.772], [4.048, 9.956, 19.04], [0.115, 8.161, 21.056], [7.693, 1.409, 18.549], [9.498, 4.593, 22.639], [1.191, 5.436, 11.665], [7.285, 7.058, 15.344], [9.253, 6.355, 19.352], [5.852, 3.325, 18.669], [0.241, 4.703, 21.03], [2.991, 6.46, 23.009], [7.919, 4.408, 21.455], [5.328, 1.133, 18.834], [0.495, 2.919, 22.918], [8.364, 6.286, 23.1], [6.651, 9.864, 21.399], [3.639, 2.326, 18.925], [2.171, 3.071, 15.845], [5.27, 4.84, 20.956], [9.017, 6.254, 16.002], [5.459, 1.204, 21.163], [4.211, 4.361, 19.233], [4.134, 8.142, 22.52], [1.824, 2.915, 21.393], [5.143, 8.111, 18.813], [2.647, 8.169, 21.106], [1.536, 9.866, 21.475], [1.018, 2.785, 19.446], [4.186, 0.956, 22.772], [6.146, 1.26, 15.128], [8.971, 8.127, 17.29], [9.556, 7.935, 22.677], [0.304, 6.345, 22.981], [6.902, 6.676, 19.508], [2.724, 4.707, 21.165], [0.282, 5.796, 17.137], [5.712, 1.646, 23.78], [2.345, 6.51, 17.336], [9.287, 9.95, 19.002], [8.582, 2.865, 23.481], [6.86, 6.234, 21.582], [1.992, 2.176, 17.549], [7.97, 0.776, 22.051], [6.538, 9.78, 19.321], [4.254, 4.843, 22.674], [9.732, 1.506, 19.081], [9.148, 3.502, 18.864], [5.324, 8.146, 20.885], [9.397, 0.086, 13.7], [3.41, 2.92, 22.843], [1.477, 9.743, 19.384], [1.351, 6.585, 19.352], [5.19, 8.206, 15.097], [5.483, 6.672, 22.956], [2.664, 1.051, 21.251], [1.618, 6.37, 21.411], [3.556, 3.926, 14.789], [5.765, 0.543, 16.953], [5.942, 4.198, 23.46], [0.086, 1.52, 17.381], [0.272, 4.77, 18.907], [4.756, 5.545, 13.726], [7.785, 9.849, 17.592], [6.771, 2.713, 22.541], [6.669, 4.632, 12.59], [3.541, 8.244, 17.531], [0.843, 8.827, 13.824], [4.219, 6.246, 18.686], [2.591, 0.348, 17.139], [6.362, 8.34, 17.147], [7.82, 5.42, 17.679], [2.325, 4.509, 18.212], [0.928, 7.655, 14.522], [6.292, 7.823, 15.809], [7.983, 6.172, 18.828], [3.682, 5.595, 16.042], [8.702, 0.773, 14.597], [2.145, 7.213, 15.028], [7.532, 3.462, 17.972], [8.278, 3.199, 15.256], [5.802, 5.682, 12.832], [1.274, 8.43, 17.4], [3.986, 6.945, 14.76], [8.888, 4.368, 15.197]]}, "structure_after_r2SCAN": {"cell_angstrom": [10.5, 10.5, 29.0], "elements": "Si Si O O Si O Si O Si Si O O O O O O Si O O Si O O Si O O O O O Si O O O O Si O O Si Si O O Si O Si Si O O Si Si O O O O O O Si O O O O O O O Si O O Si O Si Si O O Si O O O O O O Hf O Hf O O O Hf O O O O O O O Hf O O Hf O O O Hf O Hf Hf Hf Hf O Hf O Hf Hf O Hf O O O O O Hf O O Hf Hf O O Hf Hf O O O O O O O O O Hf Hf O O O Hf O Hf Hf O O O O O O O O B B B O B O Ga B B O Ga O", "tags": "01010000111000011101111001001111111001100001110001010110001110011110111022211112211121111122122211112122122121122121211221212111121112221121111211111111111111111111", "positions_angstrom": [[4.026, 0.804, 6.189], [7.635, 4.103, 11.341], [7.85, 9.579, 5.343], [8.313, 7.051, 9.667], [6.425, 9.243, 6.101], [7.815, 1.216, 8.557], [9.622, 6.257, 6.018], [5.628, 2.714, 8.836], [4.921, 7.449, 11.109], [2.819, 2.622, 11.426], [9.955, 6.657, 14.601], [0.784, 2.546, 5.498], [5.471, 4.987, 5.549], [0.204, 5.222, 5.318], [9.85, 6.064, 7.637], [5.724, 7.266, 9.714], [6.678, 1.774, 9.66], [2.002, 10.08, 9.686], [6.724, 6.075, 7.61], [6.937, 6.316, 9.203], [10.243, 4.391, 9.641], [3.715, 3.645, 10.453], [0.194, 4.115, 11.171], [9.876, 7.841, 5.671], [8.093, 5.905, 5.509], [4.586, 9.023, 11.405], [2.8, 4.302, 5.437], [1.184, 4.244, 7.511], [8.951, 8.3, 10.412], [5.843, 0.614, 10.445], [1.6, 6.208, 9.231], [2.69, 2.179, 8.864], [7.101, 2.419, 16.06], [4.037, 3.22, 8.898], [7.105, 4.947, 10.05], [3.598, 0.368, 7.722], [8.024, 10.09, 8.466], [2.058, 6.428, 10.778], [5.81, 6.746, 12.28], [4.524, 2.376, 6.033], [1.084, 0.961, 5.801], [5.212, 10.276, 5.717], [9.383, 9.387, 5.913], [10.17, 9.192, 12.916], [9.207, 4.165, 11.868], [2.966, 3.168, 12.911], [1.238, 4.073, 5.899], [2.177, 0.593, 8.511], [4.113, 4.438, 7.69], [5.422, 0.354, 13.161], [6.049, 7.687, 5.702], [3.651, 6.424, 10.988], [2.629, 0.649, 5.32], [8.101, 9.602, 9.996], [2.161, 9.022, 17.898], [6.734, 9.429, 7.703], [9.28, 9.691, 7.518], [1.032, 0.646, 7.389], [7.43, 2.578, 10.848], [1.167, 2.794, 11.192], [1.794, 7.94, 11.281], [10.432, 10.447, 5.22], [4.257, 4.004, 6.132], [8.192, 1.661, 14.219], [9.136, 8.257, 12.038], [1.067, 9.192, 10.616], [0.467, 10.089, 11.816], [0.467, 5.274, 8.531], [4.834, 0.152, 11.643], [10.401, 8.528, 9.733], [3.48, 1.097, 11.442], [6.55, 6.152, 6.016], [5.002, 9.128, 22.798], [7.468, 7.708, 21.455], [2.452, 9.251, 22.911], [7.736, -0.258, 15.561], [4.635, 2.267, 15.325], [-0.37, 0.523, 20.867], [9.983, 7.683, 18.639], [9.975, 9.279, 22.954], [9.304, 0.705, 22.601], [3.654, 9.45, 18.841], [-0.312, 7.612, 20.889], [7.302, 0.911, 18.411], [9.071, 4.042, 22.468], [1.162, 5.375, 11.652], [6.91, 6.625, 15.164], [8.844, 5.84, 19.195], [5.453, 2.825, 18.478], [-0.186, 4.159, 20.855], [2.564, 5.909, 22.838], [7.492, 3.856, 21.284], [4.938, 0.622, 18.656], [0.068, 2.368, 22.747], [7.937, 5.734, 22.929], [6.224, 9.313, 21.228], [3.242, 1.796, 18.708], [1.829, 2.608, 15.656], [4.852, 4.261, 20.79], [8.663, 5.838, 15.816], [5.032, 0.652, 20.992], [3.795, 3.838, 19.051], [3.707, 7.591, 22.349], [1.397, 2.364, 21.222], [4.737, 7.588, 18.647], [2.22, 7.618, 20.935], [1.108, 9.314, 21.304], [0.623, 2.248, 19.26], [3.759, 0.405, 22.602], [5.9, 0.88, 15.047], [8.572, 7.611, 17.152], [9.129, 7.384, 22.506], [-0.123, 5.794, 22.81], [6.491, 6.133, 19.343], [2.297, 4.156, 20.994], [-0.124, 5.307, 16.977], [5.285, 1.095, 23.609], [1.946, 5.989, 17.173], [8.907, 9.447, 18.835], [8.155, 2.314, 23.31], [6.433, 5.683, 21.411], [1.596, 1.663, 17.333], [7.543, 0.224, 21.88], [6.135, 9.259, 19.169], [3.826, 4.292, 22.503], [9.341, 1.0, 18.898], [8.74, 3.0, 18.709], [4.895, 7.609, 20.717], [9.426, -0.319, 13.911], [2.983, 2.369, 22.672], [1.082, 9.212, 19.217], [0.94, 6.054, 19.187], [4.816, 7.811, 14.979], [5.056, 6.121, 22.785], [2.237, 0.5, 21.08], [1.19, 5.818, 21.24], [3.304, 3.492, 14.764], [5.448, 0.015, 16.8], [5.515, 3.647, 23.289], [-0.324, 1.046, 17.179], [-0.134, 4.247, 18.726], [4.6, 5.205, 13.652], [7.394, 9.354, 17.453], [6.344, 2.162, 22.37], [6.629, 4.506, 12.579], [3.132, 7.717, 17.382], [0.79, 8.389, 13.755], [3.791, 5.738, 18.597], [2.167, -0.175, 16.942], [5.986, 7.826, 17.016], [7.431, 4.94, 17.488], [1.911, 3.987, 18.03], [0.667, 7.218, 14.435], [5.92, 7.38, 15.656], [7.583, 5.668, 18.651], [3.441, 5.14, 15.99], [8.524, 0.352, 14.604], [1.817, 6.612, 14.939], [7.137, 3.007, 17.812], [8.044, 2.768, 15.111], [5.683, 5.485, 12.836], [0.869, 7.917, 17.231], [3.677, 6.485, 14.665], [8.617, 3.951, 15.036]]}, "run_times": ["melt and quench of 2 cells with the learned potential PET-MAD, 64 runs (164 atoms): 2,203 to 5,410 s each on 4 vCPUs (AMD EPYC, Intel Xeon).", "r²SCAN relaxation, 128 runs (164 atoms): 99 to 746 s each on 16 vCPUs (AMD EPYC, Intel Xeon).", "HSE06 single point, 4 runs (164 atoms): 382 to 985 s each on 16 vCPUs (AMD EPYC, Intel Xeon)."]}